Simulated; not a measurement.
{"what": "Modifying a surface, as before an etch: added Cl, on bare Mo(211)", "coverage": "4 Cl atoms in the cell, which is 4.1 per nm², or 1/2 for each (1×1) cell of the unreconstructed face", "series": "The coverage changes, through 1, 2, 4, 6, 8, 12 and 16 in the cell.", "method": "Plane-wave PAW DFT in our DFT code, with a smooth cutoff centred on 570 eV, a shifted 3×4 mesh, a dipole correction, and Gaussian smearing of 0.2 eV, extrapolated to zero. Slabs and gases were relaxed in r²SCAN+rVV10. RPBE and rev-vdW-DF2 are single points on the r²SCAN+rVV10 structures and lattice, and of those only rev-vdW-DF2 has dispersion. The cell keeps the untreated lattice, so a modified layer can be strained. Energies have no zero-point, thermal or spin–orbit terms, and none is a barrier. Each slab's energy had a search for lower electronic states, spin-polarised ones included. Each gas is the lowest of a few shapes, in each functional's own lowest spin, which needn't be the measured ground state.", "starting_surface": "Mo₆₄, over 96.8 Å². The slab was cut from the bulk crystal, with 8 atomic layers. The lowest 3 are held at the bulk's places.", "search": "Basin hopping with short anneals, on the learned potentials PET-MAD-XS and PET-MAD-S (1.6), which have no spin, tried 6,937 structures, with the added atoms on the surface, in its bonds and beneath it. The lowest structures with other added elements were also tried here, first on a learned potential. The surface's own atoms could move, but none was added or lost. A structure didn't count if a molecule had come off, if two like added atoms had bonded, if one lay among the held atoms, or if it stood over 6 Å above the starting top. DFT calculated 11 of them and relaxed 4, with PET-MAD-S choosing the optimiser's steps. The lowest in this cell needn't be the real surface's form, nor one that it can reach.", "known_errors": "This kind's check against measurements passed for structures, and missed for energies and levels. In r²SCAN+rVV10, 25 bond lengths of adatoms on metals, Si and Ge were off by a mean 1.3% (0.03 Å), and the commonest site was right in all 30 layers, though for I on Ni(100) the lowest structure was a rebuilt one, and not the measured overlayer. It overbound H, O, Cl and I on metals by a mean 12% of the bond to the free atom (0.41 eV in 14 cases, against a mark of 8%), and by 28% in the four with a halogen. On those 14, rev-vdW-DF2 erred by 12% and RPBE by 5%. They take the lowest calculated coverage, which can be below the measured one. In r²SCAN+rVV10, eight changes of a work function, ionisation energy or electron affinity were off by a mean 38% (0.51 eV, against a mark of 25%), and 11 of 12 measured signs were right. The largest error was 87% (2.6 eV), for O on diamond, where the search found a rebuilt layer that the real surface needn't have. Against nine measured enthalpies of reactions among main-group gases, the bare electronic energies were off by a mean 2% (0.16 eV) in r²SCAN+rVV10, 8% in RPBE, 5% in rev-vdW-DF2 and 2% in HSE06. Against four of tungsten's fluorides, which also lack spin–orbit coupling, r²SCAN+rVV10 overbound by a mean 7% (0.9 eV). Removal energies haven't been checked against measurements, and aren't etch rates. They can jump by several eV between coverages, with how well the hole heals. Of about 1,600 whose remaining atoms another calculation also reached, a fifth were over 10% lower with the rest in its lowest known form. RPBE's removal energies can be far below the others'. In one test each on Si, TiN and HfO₂, relaxing the slabs in RPBE at its own volume raised them by 1, 5 and 19% (up to 0.65 eV), which closed under a fifth of that difference. A second search, twice as hard and from another seed, ended over 0.05 eV a cell above or below the first in 3 of 78 plain overlayers, and in 33 of 76 rebuilt layers. Those 33 differed by a median 3% of the mean reaction energy (0.04 eV), and four by over 10%. On the same structures and one k-point, VASP differed from our DFT code by a mean 0.7% in both 173 reaction energies (0.01 eV) and 100 removal energies (0.03 eV).", "doubts": ["Some of these results are doubtful; see the notes after them."], "lowest_structure_in_r²SCAN+rVV10": "The added atoms lie on the surface, and break none of its back bonds.", "reaction_energies_eV (negative is downhill)": [{"reaction": "1/2 Cl₂(g) → Cl(surface)", "mean_from_the_starting_surface": {"r²SCAN+rVV10": -3.62, "RPBE": -3.0, "rev-vdW-DF2": -3.34}, "methods_on_its_sign": "they agree", "mean_from_2_to_4_in_the_cell": {"r²SCAN+rVV10": -3.63, "RPBE": -2.98, "rev-vdW-DF2": -3.34}}, {"reaction": "Cl(g) → Cl(surface)", "mean_from_the_starting_surface": {"r²SCAN+rVV10": -4.93, "RPBE": -4.3, "rev-vdW-DF2": -4.75}, "methods_on_its_sign": "they agree"}, {"reaction": "HCl(g) → Cl(surface) + 1/2 H₂(g)", "mean_from_the_starting_surface": {"r²SCAN+rVV10": -2.66, "RPBE": -2.1, "rev-vdW-DF2": -2.48}, "methods_on_its_sign": "they agree"}], "taking_off_an_atom": {"about": "The energy to take one atom of the surface into the gas, alone or with ligands from within 5 Å. PET-MAD-S ranked up to 12 unlike atoms that have enough within that reach, mostly with only their own and the nearest others, and DFT relaxed what the easiest of those left behind. That had no further search, so each value is an upper bound on its reaction's energy in this cell. A lone atom was taken from a modified site. Bonds and moves are net changes, since a like atom can drop into the hole. Only these products were tried.", "from_this_surface": [{"leaves_as": "Mo(g)", "its_unpaired_electrons_in_r²SCAN+rVV10": 6, "energy_eV": {"r²SCAN+rVV10": 7.22, "RPBE": 6.78, "rev-vdW-DF2": 7.89}, "methods_on_the_sign": "they agree", "bonds_cut": {"Mo–Mo": 5, "Mo–Cl": 1}, "net_bonds_gained_by_the_rest": {"Mo–Cl": 1}, "atoms_tried": 2, "largest_move_of_the_rest_Å": 1.32, "doubts": ["Some of these results are doubtful; see the notes after them."], "notes_on_the_results": {"doubts": ["It's magnetic in r²SCAN+rVV10 (1.0 μB over all atoms) but hardly or not at all in RPBE, so that may be r²SCAN's known excess of magnetism."]}}, {"leaves_as": "MoCl₄(g)", "its_unpaired_electrons_in_r²SCAN+rVV10": 2, "energy_eV": {"r²SCAN+rVV10": 12.32, "RPBE": 9.79, "rev-vdW-DF2": 11.7}, "methods_on_the_sign": "they agree", "bonds_cut": {"Mo–Cl": 8, "Mo–Mo": 7}, "its_ligands": "It had none of its 4 ligands, and took 4 from other atoms.", "atoms_tried": 1, "largest_move_of_the_rest_Å": 0.23, "doubts": ["Some of these results are doubtful; see the notes after them."], "with_the_rest_in_its_lowest_known_form": {"about": "Another calculation reached a lower structure of the remaining atoms, by taking Mo off the starting surface. Getting there from this one may take several hops, which weren't calculated.", "energy_eV": {"r²SCAN+rVV10": 10.82, "RPBE": 8.52, "rev-vdW-DF2": 10.34}, "doubts": ["Some of these results are doubtful; see the notes after them."], "notes_on_the_results": {"doubts": ["It's magnetic in r²SCAN+rVV10 (1.6 μB over all atoms) but hardly or not at all in RPBE, so that may be r²SCAN's known excess of magnetism.", "In r²SCAN+rVV10 the program warned of: unconfirmed state.", "In RPBE the program warned of: unconfirmed state.", "In rev-vdW-DF2 the program warned of: unconfirmed state."]}}, "notes_on_the_results": {"doubts": ["It's magnetic in r²SCAN+rVV10 (1.5 μB over all atoms) but hardly or not at all in RPBE, so that may be r²SCAN's known excess of magnetism."]}}], "from_the_starting_surface": [{"leaves_as": "Mo(g)", "its_unpaired_electrons_in_r²SCAN+rVV10": 6, "energy_eV": {"r²SCAN+rVV10": 7.0, "RPBE": 6.47, "rev-vdW-DF2": 7.65}, "methods_on_the_sign": "they agree", "bonds_cut": {"Mo–Mo": 5}, "atoms_tried": 3, "largest_move_of_the_rest_Å": 0.06, "doubts": ["Some of these results are doubtful; see the notes after them."], "notes_on_the_results": {"doubts": ["It's magnetic in r²SCAN+rVV10 (1.6 μB over all atoms) but hardly or not at all in RPBE, so that may be r²SCAN's known excess of magnetism.", "In r²SCAN+rVV10 the program warned of: unconfirmed state.", "In RPBE the program warned of: unconfirmed state.", "In rev-vdW-DF2 the program warned of: unconfirmed state."]}}]}, "the_modified_layer": {"about": "All in r²SCAN+rVV10, as means over each group. For the surface's own atoms, two numbers are the values before and after the modification. Bonds are judged by distance. A back bond joins two of the starting surface's atoms, other than H and terminal groups, and counts as broken once it's 25% longer or another atom has gone into it. ICOHP (more negative for a stronger covalent bond, and not a bond energy) and the bond order ICOBI come from our DFT code's own, still provisional projection, and compare only between bonds of the same elements. Bader's charges are left out where their basins are in doubt. Löwdin's depend on the projection, and show only trends.", "added_atoms": [{"atoms": "4 Cl, bonded to 2 Mo", "height_over_those_Å": 2.0, "Bader_charge_e": -0.62, "Löwdin_charge_e": -0.3, "Cl–Mo": {"length_Å": 2.455, "ICOHP_eV": -2.78, "ICOBI": 0.4}}], "lowest_and_highest_added_atom_over_the_starting_top_Å": [2.07, 2.07], "mean_distance_to_the_nearest_like_added_atom_Å": {"Cl": 4.45}, "the_surface's_atoms": [{"atoms": "8 Mo, bonded to 1 Cl of the added atoms", "rise_Å": 0.07, "Bader_charge_e": [-0.16, 0.14], "change_of_Löwdin_charge_e": 0.14, "back_bonds_an_atom": {"before": 5.0, "kept": 5.0}, "kept_back_bonds": {"to": "Mo", "length_Å": [2.644, 2.675], "ICOHP_eV": [-2.58, -2.41], "ICOBI": [0.743, 0.689]}}], "broken_back_bonds_in_the_cell": 0, "the_cell's_net_and_summed_absolute_moments_μB": {"before": [0.0, 1.5], "after": [-0.0, 0.9], "note": "0.9 of that last sum lies on the held atoms at the slab's back, and not in the modified layer."}}, "levels_eV": {"work_function_before_and_after": {"r²SCAN+rVV10": [4.2, 4.86], "RPBE": [3.93, 4.66], "rev-vdW-DF2": [4.35, 4.97]}, "its_change": {"r²SCAN+rVV10": 0.66, "RPBE": 0.73, "rev-vdW-DF2": 0.62}}, "other_structures": {"others_that_r²SCAN+rVV10_relaxed_to_within_0.01_to_0.2_eV_a_cell": 1}, "structure": {"about": "Relaxed in r²SCAN+rVV10, in Cartesian Å, and without its 32 deepest atoms.", "cell": [[10.891, 0.0, 0.0], [0.0, 8.893, 0.0], [0.0, 0.0, 28.0]], "added": ["Cl 5.01 0.00 12.85", "Cl 5.01 4.45 12.85", "Cl 10.45 8.89 12.85", "Cl 10.45 4.44 12.85"], "others": ["Mo 3.58 0.00 10.87", "Mo 9.02 0.00 10.87", "Mo 3.58 4.45 10.87", "Mo 9.02 4.45 10.87", "Mo 6.43 0.00 10.84", "Mo 0.98 0.00 10.84", "Mo 6.43 4.45 10.84", "Mo 0.98 4.45 10.84", "Mo 7.27 6.67 9.70", "Mo 7.27 2.22 9.70", "Mo 1.82 2.22 9.70", "Mo 1.82 6.67 9.70", "Mo 4.50 6.67 9.68", "Mo 9.94 6.67 9.68", "Mo 4.50 2.22 9.68", "Mo 9.94 2.22 9.68", "Mo 5.50 4.45 8.42", "Mo 0.06 4.45 8.42", "Mo 5.50 0.00 8.42", "Mo 0.06 8.89 8.42", "Mo 8.20 4.45 8.37", "Mo 2.75 4.45 8.37", "Mo 8.20 8.89 8.37", "Mo 2.75 8.89 8.37", "Mo 9.10 2.22 7.16", "Mo 3.65 2.22 7.16", "Mo 9.10 6.67 7.16", "Mo 3.65 6.67 7.16", "Mo 6.37 2.22 7.16", "Mo 0.92 2.22 7.16", "Mo 6.37 6.67 7.16", "Mo 0.92 6.67 7.16"]}, "notes_on_the_results": {"doubts": ["It's magnetic in r²SCAN+rVV10 (0.9 μB over all atoms) but hardly or not at all in RPBE, so that may be r²SCAN's known excess of magnetism.", "Of the starting surface: It's magnetic in r²SCAN+rVV10 (1.5 μB over all atoms) but hardly or not at all in RPBE, so that may be r²SCAN's known excess of magnetism."]}, "run_times": ["r²SCAN+rVV10 relaxation of the starting surface in our DFT code, with other functionals' single points (64 atoms): 2,673 s on 32 vCPUs (AMD EPYC).", "r²SCAN+rVV10 relaxations of a gas in our DFT code, with other functionals' single points, 6 runs (1 to 5 atoms): 29 to 924 s each on 8 vCPUs (AMD EPYC, Intel Xeon).", "relaxations with the treatment undone, on the learned potential PET-MAD-S (1.6): 24 s on 32 vCPUs (AMD EPYC 9755).", "r²SCAN+rVV10 relaxations of the surfaces that products leave behind, in our DFT code, with other functionals' single points, 2 runs (63 to 67 atoms): 2,198 to 15,619 s each on 32 vCPUs (AMD EPYC, Intel Xeon).", "basin hopping on the learned potentials PET-MAD-XS and PET-MAD-S (1.6), 2 runs (68 atoms): 521 to 537 s each on 16 vCPUs (Intel Xeon).", "r²SCAN+rVV10 relaxations of a coverage's candidates in our DFT code, with other functionals' single points (68 atoms): 13,547 s on 32 vCPUs (AMD EPYC).", "relaxations with a learned potential, and not DFT, 2 runs (68 atoms): 1 s each on one shared H100."]}